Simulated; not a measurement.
{"formula": "Ba8In2Ga", "space_group": "C2/m", "property": "magnetic ground state among collinear orders", "method": {"name": "r²SCAN", "program": "dft", "known_error": "On metals with no moment on V to Ni or in an f shell in our tests, it told rightly whether a magnet has a net moment or is an antiferromagnet in 4 of 7, gave moments to 7 of 18 that have no magnetic order, and made weak magnets' moments several times too large. Its competing phases and elements may have used any of our builds. Put on one zero, their energies agreed within 0.13 meV per atom in nine of ten, but about one magnetic run in fifty ended in another state."}, "notes": ["The moments are spins alone, and a site's is that within a sphere whose radius is about 0.4 of its atom's shortest bond.", "A label such as Ba1 counts that element's sites, in the structure's order.", "The polarisation is averaged over about 0.1 eV."], "caution": "Some of these results are doubtful; see the notes after them.", "values": {"magnetic_order": "ferromagnetic", "kind_of_order_is_decided_in_this_method": true, "net_moment_μB_per_formula_unit": 1.07, "magnetisation_T": 0.025, "site_moments_μB": {"Ba1": 0.08, "Ba3": 0.06, "Ba4": 0.06, "In": -0.08, "Ga": -0.31}, "spin_polarisation_at_fermi_level_percent": 81, "list_of_orders": [{"order": "parallel spins", "energy_meV_per_magnetic_atom": 0}, {"order": "spins opposed in none of the Ga–Ga pairs at 6.05 Å, none at 8.30 Å and all at 11.03 Å", "energy_meV_per_magnetic_atom": 11.2}, {"order": "spins opposed in none of the Ga–Ga pairs at 6.05 Å, half at 8.30 Å and none at 11.03 Å", "energy_meV_per_magnetic_atom": 14.9}, {"order": "spins opposed in none of the Ga–Ga pairs at 6.05 Å, all at 8.30 Å and none at 11.03 Å", "energy_meV_per_magnetic_atom": 28}, {"order": "spins opposed in all of the Ga–Ga pairs at 6.05 Å, all at 8.30 Å and half at 11.03 Å (0.2 μB on Ga)", "energy_meV_per_magnetic_atom": 68}]}, "structure": {"cell": {"a": 21.217, "b": 6.051, "c": 8.301, "beta": 108.82}, "sites": [["Ba", "4i", 0.0975, 0, 0.4294], ["Ba", "4i", 0.1607, 0, 0.952], ["Ba", "4i", 0.2942, 0, 0.7035], ["Ba", "4i", 0.4735, 0, 0.2051], ["In", "4i", 0.3173, 0, 0.3014], ["Ga", "2a", 0, 0, 0]], "relaxed_in": "r²SCAN", "starting_structure": "a calculated one from the Alexandria database"}, "ground_state": {"method": "r²SCAN", "program": "dft", "energy_above_hull_meV_per_atom": 0}, "notes_on_the_results": {"notes": ["By their coarse meshes of k-points, the list's energies can be several meV off.", "DFT often gives a metal weak moments that the real one lacks, so this one's may not be real.", "This is the lowest state found from eight collinear starts. The list's distances and energies, per Ga, are from rougher runs with fewer k-points, on the structure relaxed from parallel spins. With the two compared states relaxed and with the full k-points, the best other state lies 11.2 meV per Ga higher. Most of the moment lies outside the spheres of the atoms that count as magnetic, so these energies aren't couplings between those atoms' spins. The list leaves out further states, from +38 up."]}}